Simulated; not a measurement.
{"formula": "RuP4", "space_group": "C2/c", "property": "spin–orbit splittings at the band edges", "method": {"name": "r²SCAN with spin–orbit coupling", "program": "dft", "known_error": "In our tests on 11 semiconductors with no atom heavier than tellurium, r²SCAN's split-off energies were typically 5% under the measured ones (in Carrier and Wei, arXiv:cond-mat/0403409), while its gaps are usually too narrow, and its spin splittings have had only one test against measurement (Sakano et al., arXiv:1205.3005)."}, "notes": ["The bands, and so the gap, were made self-consistent with spin–orbit coupling, with no atom moved.", "The crystal has an inversion, which with time reversal keeps every level twofold, so no band's spins are split.", "Coordinates of k are in the reciprocal axes of the conventional cell."], "caution": "The crystal's structure or ground state is in some doubt; see the notes after the results.", "structure": {"cell": {"a": 5.175, "b": 10.785, "c": 11.419, "beta": 89.77}, "sites": [["Ru", "4c", 0.25, 0.25, 0], ["Ru", "4e", 0, 0.0726, 0.25], ["P", "8f", 0.044, 0.0892, 0.454], ["P", "8f", 0.066, 0.401, 0.4743], ["P", "8f", 0.1948, 0.422, 0.2851], ["P", "8f", 0.1967, 0.2652, 0.7894]], "relaxed_in": "r²SCAN", "starting_structure": "a calculated one from the Open Quantum Materials Database"}, "values": {"r²SCAN_gap_without_the_coupling_eV": 0.98, "r²SCAN_gap_with_the_coupling_eV": 0.97, "valence_top_at": "near k = (0.39, 0.01, −0.35)", "conduction_bottom_at": "Γ", "valence_spin_splitting_meV": 0, "valence_spin_splitting_coefficient_α_eV_Å": 0, "conduction_spin_splitting_meV": 0, "conduction_spin_splitting_coefficient_α_eV_Å": 0}, "measured": ["Measured on RuP4 (r, CdP4 type, P21/c): band gap 0.38 eV (powder, 300 to 500 K, thermal gap, twice the resistivity activation energy, resistivity vs temperature)."], "ground_state": {"method": "r²SCAN", "program": "dft", "energy_above_hull_meV_per_atom": 21, "magnetic_order": "none"}, "notes_on_the_results": {"notes": ["Without the coupling, neither edge is a threefold level that lies clear of the other bands, so no split-off energy is given.", "The remaining notes are on the crystal's structure and ground state.", "The crystal lies 21 meV per atom above another structure of this formula, a measured one (COD 1534314) in space group P-1.", "At its size, the gap in r²SCAN is typically 20 to 40% too narrow, by our tests, and can be under half the real one."]}, "run_times": {"this_property": ["r²SCAN+SOC single point with band energies (20 atoms, 30 k-points, with a search for the band edges over many further k-points): 15 s on 16 vCPUs (AMD EPYC)."]}}